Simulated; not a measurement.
{"formula": "Cs2VSeS2", "space_group": "C2/m", "property": "band gap", "method": {"name": "HSE06, without phonons or spin–orbit coupling, but for the values that name the coupling", "program": "dft", "known_error": "We have no test on such crystals, and in our tests on other compounds of early transition metals HSE06 was usually wider than the measured gap, mostly an edge of absorption, by 0.4 to 1.0 eV."}, "notes": ["HSE06's band edges were sought on its k-mesh, at points where the ground state's bands lie at or near their edges, and where its own levels pointed to a narrower gap. So a place that symmetry doesn't fix is usually taken from those bands, and is only rough.", "Coordinates of k are in the reciprocal axes of the conventional cell."], "structure": {"cell": {"a": 13.793, "b": 7.255, "c": 10.01, "beta": 125.62}, "sites": [["Cs", "4i", 0.0754, 0, 0.354], ["Cs", "4i", 0.2814, 0, 0.1734], ["V", "4i", 0.3982, 0, 0.8416], ["Se", "4i", 0.3972, 0, 0.6132], ["S", "4g", 0, 0.2575, 0], ["S", "4i", 0.2209, 0, 0.7798]], "relaxed_in": "r²SCAN+rVV10", "starting_structure": "a calculated one from the Open Quantum Materials Database"}, "values": {"band_gap_eV": 2.04, "gap_type": "indirect", "valence_top_at": "zone-boundary point k = (0.5, 0.5, −0.5)", "conduction_bottom_at": "Γ", "least_direct_gap_eV": 2.17, "least_direct_gap_at": "near k = (0, 0.4, 0)", "band_gap_with_spin_orbit_eV": 2.04}, "ground_state": {"method": "r²SCAN+rVV10", "program": "dft", "energy_above_hull_meV_per_atom": 6, "band_gap_eV": 0.9, "magnetic_order": "none"}, "notes_on_the_results": {"notes": ["Spin–orbit coupling doesn't change the gap in r²SCAN on this structure, and so is taken not to change HSE06's."]}, "run_times": {"this_property": ["HSE06 single point with band energies (12 atoms, 45 k-points, bands at 7 k-points): 22 s on 16 vCPUs (AMD EPYC).", "r²SCAN single point, 2 runs (12 atoms): 14 s (30 k-points) and 16 s (100 k-points) on 4 vCPUs (Intel Xeon).", "r²SCAN single point with band energies, 2 runs (12 atoms, 60 k-points): 9 s (bands at 58 k-points) and 10 s (bands at 107 k-points) on 16 vCPUs (AMD EPYC).", "r²SCAN+SOC single point with band energies (12 atoms, 45 k-points, with a search for the band edges over many further k-points): 31 s on 16 vCPUs (Intel Xeon).", "Together these used 21 vCPU-minutes.", "Of these, the runs added for a study of the band edges with spin–orbit coupling (methods run: r²SCAN, r²SCAN+SOC) used 15 vCPU-minutes.", "A calculation may also rest on runs that weren't added for it."]}}